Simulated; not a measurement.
{"material": "PtGa₂ on ZnTe(001)", "family": "semiconductors under one contact", "design": {"semiconductor": "ZnTe", "face": "(001)", "contact": "PtGa2"}, "name": "PtGa₂ on ZnTe(001)", "semiconductor": "ZnTe", "semiconductor_face": "(001)", "contact": "PtGa2", "contact_structure": "fluorite type", "contact_space_group": "Fm-3m", "spin": "none, so any magnetic order is left out", "terminating_element": null, "segregated_element": null, "method": "Periodic cells of alternating semiconductor and contact, each with two interfaces and its own orientation of the contact, which takes the strain. The learned potential PET-MAD chose each cell's endings and arrangement. Our DFT code then relaxed all but the semiconductor's middle in r²SCAN (PAW, 480 eV). A barrier joins r²SCAN's Fermi level to the bulk's HSE06 band edges through the electrostatic potential in that middle, with spin–orbit coupling in the valence edge. It and the interface energy are means of the cell's two interfaces. The interface energy is against the bulk semiconductor and the strained contact, whose strain energy is the learned potential's, at the chemical potentials given, which are in the middle of any range that is left free, and against the pure element for any added atoms. That with no reservoir has each cell at the potentials that favour it least, of those that the two crystals allow. A relaxation has settled once its forces are under 0.12 eV/Å and the next step promises under 0.03 eV, or once they are under 0.35 eV/Å and two steps have gained under 0.03 eV.", "check_against_measurements": {"summary": "The calculated electron barriers were compared with 84 published values, for cleanly laid metals and a few silicides on 16 semiconductors, and their difference between two semiconductors under one contact was 0.42 eV off (root mean square), or 0.38 eV without two partly finished cases. Diamond, SiC, GaN and ZnO were then set aside, as their barriers had been 0.6 to 1.2 eV off in separate checks of changing the contact, and on the other eleven it was 0.30 eV off, against 0.58 eV for predicting none, with barriers that were 0.16 eV too low on average, and nearly 0.4 eV on ZnS, ZnTe and CdTe. The difference between two contacts on one III–V crystal was worse than predicting none, and so was that between two nitrides or other such compounds on Si or Ge. On Ge, counting a later comparison, six of the seven contacts that were calculated under 0.35 eV measure 0.49 to 0.60. The ordered alloys, InAs, GaSb, AlSb, AlP, BP, BAs, BeTe, CdSe, the polar faces of CdS, compound contacts on any of these but Si and Ge, hole barriers, interface energies and the effect of changing the face are unchecked.", "properties": {"electron barrier": {"bar": "missed, with an error in a change of 0.42 eV, against a bar of 0.40 and 1.50 for predicting no change, once two partly finished cases are counted", "least_change_taken_as_resolved": "0.45 eV"}}, "failed": {"a barrier's change between two contacts on one III–V crystal": "an error in a change of 0.22 eV, against a bar of 0.40 and 0.17 for predicting no change", "a barrier's change between two nitrides or other such compounds on Si or Ge": "an error in a change of 0.36 eV, against a bar of 0.40 and 0.26 for predicting no change"}}, "notes": ["every interface is clean and at 0 K; the search lets the outer 3 to 4 Å of each crystal mix, which for a reactive metal can take up most or all of the contact, as that may be only 11 Å thick", "the search is short and can miss the lowest arrangement, and the barriers have no image lowering or band bending", "the k-mesh is shifted to leave out the zone's centre, so states at a band's very edge aren't sampled; a negative barrier means that the Fermi level lies in the band, and its size is rough", "VASP supplied the band edges' small steps from the k-mesh to the true extrema, and the spin–orbit shift"], "caution": "Some of these results are doubtful; see the notes after them.", "electron_barrier_eV": 1.28, "hole_barrier_eV": 0.68, "hse06_band_gap_eV": 1.96, "interface_energy_J_per_m2": 0.75, "interface_energy_with_no_reservoir_J_per_m2": 1.2, "values_are": "means over the cells", "cells_without_a_result": 0, "barrier_standard_error_eV": 0.1, "barrier_standard_error_is": "from the 0.14 eV by which such a contact's cells usually scatter", "chemical_potentials_against_the_elements_eV": {"Zn": -0.57, "Te": -0.57, "Pt": -0.95, "Ga": -0.47}, "cells": [{"contact_face": "(100)", "contact_strains_percent": [3.0, 3.0], "area_angstrom2": 37.4, "formula": "Ga16Pt10Te16Zn14", "electron_barrier_eV": 1.37, "hole_barrier_eV": 0.59, "interface_energy_J_per_m2": 0.55, "k_mesh": [4, 4, 1], "largest_force_eV_per_angstrom": 0.106, "relaxation_settled": true, "thickest_mixed_layer_angstrom": 0.0, "contact_atoms": 26, "contact_atoms_over_3.6_angstrom_from_the_semiconductors": 18, "structure_from_the_learned_potential": {"lattice_angstrom": [[4.324, 4.324, 0.0], [-4.324, 4.324, 0.0], [-0.032, -0.015, 36.044]], "species": ["Pt", "Pt", "Ga", "Ga", "Ga", "Ga", "Pt", "Pt", "Te", "Te", "Zn", "Zn", "Te", "Te", "Zn", "Zn", "Te", "Te", "Zn", "Zn", "Te", "Te", "Zn", "Zn", "Te", "Te", "Zn", "Zn", "Te", "Te", "Zn", "Zn", "Te", "Te", "Zn", "Zn", "Te", "Te", "Pt", "Pt", "Ga", "Ga", "Ga", "Ga", "Pt", "Pt", "Ga", "Ga", "Ga", "Ga", "Pt", "Pt", "Ga", "Ga", "Ga", "Ga"], "cartesian_positions_angstrom": [[-4.282, 4.335, -14.418], [0.041, 4.335, -14.418], [-2.122, 4.335, -12.982], [2.201, 4.335, -12.982], [0.024, 6.499, -12.941], [0.024, 2.175, -12.941], [-2.137, 2.172, -11.624], [-2.137, 6.495, -11.624], [2.159, 4.334, -9.935], [-2.164, 4.334, -9.934], [4.32, 4.327, -8.405], [-0.003, 4.327, -8.405], [0.0, 2.165, -6.879], [0.0, 6.489, -6.879], [2.162, 6.486, -5.35], [2.162, 2.162, -5.35], [-2.162, 4.324, -3.822], [2.162, 4.324, -3.822], [4.324, 4.324, -2.293], [0.0, 4.324, -2.293], [0.0, 2.162, -0.764], [0.0, 6.486, -0.764], [2.162, 6.486, 0.764], [2.162, 2.162, 0.764], [-2.162, 4.324, 2.293], [2.162, 4.324, 2.293], [4.324, 4.324, 3.822], [0.0, 4.324, 3.822], [0.0, 2.162, 5.35], [0.0, 6.486, 5.35], [2.162, 6.484, 6.875], [2.162, 2.16, 6.875], [-2.168, 4.32, 8.406], [2.158, 4.321, 8.406], [-0.007, 4.32, 9.933], [4.317, 4.32, 9.934], [0.004, 2.157, 11.467], [0.004, 6.48, 11.467], [-2.157, 6.475, 13.159], [2.166, 6.475, 13.159], [2.173, 4.314, 14.47], [-2.15, 4.314, 14.47], [0.007, 6.477, 14.517], [0.007, 2.153, 14.517], [0.012, 4.315, 15.955], [0.012, 8.638, 15.955], [0.013, 2.154, 17.37], [0.013, 6.478, 17.37], [-2.15, 4.318, 17.368], [2.174, 4.318, 17.368], [-2.151, 6.478, 18.79], [2.173, 6.478, 18.79], [2.173, 4.318, 20.206], [-2.151, 4.318, 20.206], [0.012, 6.482, 20.209], [0.012, 2.158, 20.209]]}, "structure_relaxed_in_r2scan": {"lattice_angstrom": [[4.324, 4.324, 0.0], [-4.324, 4.324, 0.0], [-0.011, -0.012, 35.848]], "species": ["Pt", "Pt", "Ga", "Ga", "Ga", "Ga", "Pt", "Pt", "Te", "Te", "Zn", "Zn", "Te", "Te", "Zn", "Zn", "Te", "Te", "Zn", "Zn", "Te", "Te", "Zn", "Zn", "Te", "Te", "Zn", "Zn", "Te", "Te", "Zn", "Zn", "Te", "Te", "Zn", "Zn", "Te", "Te", "Pt", "Pt", "Ga", "Ga", "Ga", "Ga", "Pt", "Pt", "Ga", "Ga", "Ga", "Ga", "Pt", "Pt", "Ga", "Ga", "Ga", "Ga"], "cartesian_positions_angstrom": [[-4.286, 4.333, -14.335], [0.037, 4.333, -14.336], [-2.126, 4.333, -12.955], [2.198, 4.333, -12.955], [0.025, 6.495, -12.98], [0.025, 2.171, -12.98], [-2.138, 2.171, -11.607], [-2.138, 6.494, -11.608], [2.162, 4.332, -9.936], [-2.161, 4.332, -9.936], [4.322, 4.328, -8.414], [-0.001, 4.328, -8.414], [0.001, 2.166, -6.882], [0.001, 6.49, -6.882], [2.162, 6.486, -5.35], [2.162, 2.162, -5.35], [-2.162, 4.324, -3.822], [2.162, 4.324, -3.822], [4.324, 4.324, -2.293], [0.0, 4.324, -2.293], [0.0, 2.162, -0.764], [0.0, 6.486, -0.764], [2.162, 6.486, 0.764], [2.162, 2.162, 0.764], [-2.162, 4.324, 2.293], [2.162, 4.324, 2.293], [4.324, 4.324, 3.822], [0.0, 4.324, 3.822], [0.0, 2.162, 5.35], [0.0, 6.486, 5.35], [2.162, 6.484, 6.889], [2.162, 2.16, 6.889], [-2.164, 4.322, 8.425], [2.16, 4.322, 8.425], [-0.002, 4.322, 9.966], [4.321, 4.322, 9.966], [0.002, 2.16, 11.498], [0.002, 6.483, 11.498], [-2.159, 6.478, 13.178], [2.164, 6.478, 13.178], [2.168, 4.316, 14.558], [-2.156, 4.316, 14.558], [0.003, 6.475, 14.528], [0.003, 2.152, 14.528], [0.005, 4.313, 15.915], [0.005, 8.637, 15.915], [0.013, 2.152, 17.365], [0.013, 6.476, 17.365], [-2.156, 4.316, 17.358], [2.168, 4.316, 17.358], [-2.148, 6.478, 18.72], [2.175, 6.478, 18.72], [2.187, 4.317, 20.073], [-2.137, 4.317, 20.073], [0.014, 6.482, 20.08], [0.014, 2.159, 20.08]]}}, {"contact_face": "(110)", "contact_strains_percent": [3.0, -2.9], "area_angstrom2": 74.8, "formula": "Ga42Pt21Te32Zn28", "electron_barrier_eV": 1.19, "hole_barrier_eV": 0.77, "interface_energy_J_per_m2": 0.96, "k_mesh": [4, 2, 1], "largest_force_eV_per_angstrom": 0.101, "relaxation_settled": true, "thickest_mixed_layer_angstrom": 0.0, "contact_atoms": 63, "contact_atoms_over_3.6_angstrom_from_the_semiconductors": 45, "structure_from_the_learned_potential": {"lattice_angstrom": [[4.324, 4.324, 0.0], [-8.647, 8.647, 0.0], [0.008, 4.27, 38.468]], "species": ["Ga", "Ga", "Ga", "Ga", "Pt", "Pt", "Ga", "Pt", "Ga", "Ga", "Ga", "Ga", "Ga", "Pt", "Pt", "Ga", "Ga", "Pt", "Te", "Te", "Te", "Te", "Zn", "Zn", "Zn", "Zn", "Te", "Te", "Te", "Te", "Zn", "Zn", "Zn", "Zn", "Te", "Te", "Te", "Te", "Zn", "Zn", "Zn", "Zn", "Te", "Te", "Te", "Te", "Zn", "Zn", "Zn", "Zn", "Te", "Te", "Te", "Te", "Zn", "Zn", "Zn", "Zn", "Te", "Te", "Te", "Te", "Zn", "Zn", "Zn", "Zn", "Te", "Te", "Te", "Te", "Zn", "Zn", "Zn", "Zn", "Te", "Te", "Te", "Te", "Pt", "Ga", "Ga", "Pt", "Pt", "Ga", "Ga", "Ga", "Ga", "Ga", "Ga", "Pt", "Pt", "Pt", "Ga", "Ga", "Ga", "Ga", "Ga", "Ga", "Ga", "Pt", "Pt", "Pt", "Ga", "Ga", "Ga", "Ga", "Ga", "Ga", "Pt", "Pt", "Pt", "Ga", "Ga", "Ga", "Ga", "Ga", "Ga", "Pt", "Pt", "Pt", "Ga", "Ga", "Ga"], "cartesian_positions_angstrom": [[2.523, 3.97, -14.381], [-2.54, 4.722, -14.378], [0.315, 1.773, -14.333], [-0.331, 6.924, -14.336], [-2.93, 7.26, -14.21], [-5.737, 10.082, -14.205], [-5.512, 7.533, -14.157], [-0.009, 4.349, -14.256], [-3.155, 9.811, -14.155], [-6.964, 9.062, -12.315], [-4.044, 6.121, -12.292], [-1.703, 8.275, -12.32], [-4.629, 11.216, -12.278], [3.517, 5.049, -12.284], [-3.536, 3.644, -12.28], [1.022, 5.502, -12.285], [-1.034, 3.194, -12.284], [-2.171, 10.829, -11.83], [2.217, 3.915, -10.063], [-2.206, 4.753, -10.062], [-6.444, 8.484, -9.803], [-2.208, 8.835, -9.806], [-0.0, 4.322, -8.53], [-4.25, 4.319, -8.443], [4.254, 4.33, -8.434], [-4.324, 8.649, -8.274], [-0.014, 2.179, -6.937], [0.015, 6.473, -6.94], [-4.315, 6.458, -6.846], [-4.332, 10.839, -6.843], [-2.162, 10.809, -5.35], [2.162, 2.162, -5.35], [2.162, 6.486, -5.35], [-2.162, 6.486, -5.35], [-6.486, 8.647, -3.822], [2.162, 4.324, -3.822], [-2.162, 4.324, -3.822], [-2.162, 8.647, -3.822], [0.0, 8.647, -2.293], [-4.324, 8.647, -2.293], [4.324, 4.324, -2.293], [0.0, 4.324, -2.293], [-4.324, 6.486, -0.764], [-4.324, 10.809, -0.764], [0.0, 2.162, -0.764], [0.0, 6.486, -0.764], [2.162, 6.486, 0.764], [-2.162, 6.486, 0.764], [-2.162, 10.809, 0.764], [2.162, 2.162, 0.764], [-2.162, 4.324, 2.293], [-2.162, 8.647, 2.293], [-6.486, 8.647, 2.293], [2.162, 4.324, 2.293], [4.324, 4.324, 3.822], [0.0, 4.324, 3.822], [0.0, 8.647, 3.822], [-4.324, 8.647, 3.822], [0.0, 2.162, 5.35], [0.0, 6.486, 5.35], [-4.324, 6.486, 5.35], [-4.324, 10.809, 5.35], [-2.161, 10.751, 6.87], [2.162, 2.161, 6.844], [2.161, 6.538, 6.868], [-2.162, 6.484, 6.889], [-6.464, 8.622, 8.336], [2.132, 4.344, 8.338], [-2.173, 4.348, 8.48], [-2.155, 8.617, 8.482], [4.319, 4.321, 9.773], [-4.354, 8.569, 9.955], [0.02, 4.394, 9.96], [-0.001, 8.645, 10.061], [0.177, 2.11, 11.318], [-4.503, 10.851, 11.316], [0.436, 6.434, 11.592], [-4.766, 6.527, 11.59], [-6.483, 10.804, 13.339], [-1.149, 7.623, 13.797], [-3.175, 5.344, 13.807], [-3.616, 7.846, 13.79], [-0.71, 5.115, 13.798], [-6.098, 8.35, 13.802], [1.77, 4.608, 13.807], [-3.931, 10.335, 13.832], [-0.391, 2.626, 13.832], [-7.507, 9.82, 15.666], [-5.464, 11.782, 15.666], [-4.324, 4.314, 15.78], [-2.913, 11.562, 15.722], [-1.41, 1.394, 15.722], [-1.748, 3.99, 15.85], [-2.577, 8.962, 15.847], [-4.697, 6.847, 15.892], [0.375, 6.11, 15.894], [-6.198, 8.245, 17.859], [-0.387, 2.45, 17.866], [-3.254, 5.376, 17.904], [-6.483, 10.796, 17.806], [-0.694, 5.009, 17.948], [-3.627, 7.938, 17.948], [-1.067, 7.57, 17.905], [-3.931, 10.497, 17.864], [1.88, 4.699, 17.856], [-5.501, 11.773, 19.994], [0.41, 6.093, 19.991], [-2.535, 9.038, 19.998], [2.958, 5.672, 19.991], [0.003, 8.63, 19.993], [-2.955, 11.586, 19.992], [-4.729, 6.843, 19.985], [-7.465, 9.808, 19.989], [-1.782, 3.896, 19.993], [-0.391, 2.423, 22.128], [-3.258, 5.367, 22.085], [-6.182, 8.235, 22.119], [-0.697, 4.995, 22.036], [-3.623, 7.926, 22.035], [-6.488, 10.784, 22.176], [-3.933, 10.498, 22.121], [1.864, 4.69, 22.115], [-1.059, 7.555, 22.079]]}, "structure_relaxed_in_r2scan": {"lattice_angstrom": [[4.324, 4.324, 0.0], [-8.647, 8.647, 0.0], [0.012, 4.282, 38.309]], "species": ["Ga", "Ga", "Ga", "Ga", "Pt", "Pt", "Ga", "Pt", "Ga", "Ga", "Ga", "Ga", "Ga", "Pt", "Pt", "Ga", "Ga", "Pt", "Te", "Te", "Te", "Te", "Zn", "Zn", "Zn", "Zn", "Te", "Te", "Te", "Te", "Zn", "Zn", "Zn", "Zn", "Te", "Te", "Te", "Te", "Zn", "Zn", "Zn", "Zn", "Te", "Te", "Te", "Te", "Zn", "Zn", "Zn", "Zn", "Te", "Te", "Te", "Te", "Zn", "Zn", "Zn", "Zn", "Te", "Te", "Te", "Te", "Zn", "Zn", "Zn", "Zn", "Te", "Te", "Te", "Te", "Zn", "Zn", "Zn", "Zn", "Te", "Te", "Te", "Te", "Pt", "Ga", "Ga", "Pt", "Pt", "Ga", "Ga", "Ga", "Ga", "Ga", "Ga", "Pt", "Pt", "Pt", "Ga", "Ga", "Ga", "Ga", "Ga", "Ga", "Ga", "Pt", "Pt", "Pt", "Ga", "Ga", "Ga", "Ga", "Ga", "Ga", "Pt", "Pt", "Pt", "Ga", "Ga", "Ga", "Ga", "Ga", "Ga", "Pt", "Pt", "Pt", "Ga", "Ga", "Ga"], "cartesian_positions_angstrom": [[2.495, 3.967, -14.394], [-2.511, 4.726, -14.395], [0.339, 1.804, -14.335], [-0.358, 6.888, -14.337], [-2.947, 7.247, -14.218], [-5.72, 10.094, -14.21], [-5.499, 7.545, -14.098], [-0.01, 4.345, -14.131], [-3.168, 9.798, -14.096], [-6.956, 9.022, -12.342], [-4.058, 6.13, -12.275], [-1.709, 8.314, -12.349], [-4.612, 11.208, -12.261], [3.542, 5.029, -12.347], [-3.557, 3.666, -12.348], [1.068, 5.525, -12.247], [-1.079, 3.171, -12.236], [-2.171, 10.827, -11.761], [2.19, 3.963, -10.03], [-2.185, 4.708, -10.026], [-6.445, 8.52, -9.821], [-2.206, 8.796, -9.825], [0.001, 4.324, -8.494], [-4.248, 4.306, -8.451], [4.247, 4.344, -8.445], [-4.324, 8.649, -8.288], [-0.008, 2.175, -6.918], [0.008, 6.476, -6.92], [-4.313, 6.453, -6.85], [-4.334, 10.844, -6.849], [-2.162, 10.809, -5.35], [2.162, 2.162, -5.35], [2.162, 6.486, -5.35], [-2.162, 6.486, -5.35], [-6.486, 8.647, -3.822], [2.162, 4.324, -3.822], [-2.162, 4.324, -3.822], [-2.162, 8.647, -3.822], [0.0, 8.647, -2.293], [-4.324, 8.647, -2.293], [4.324, 4.324, -2.293], [0.0, 4.324, -2.293], [-4.324, 6.486, -0.764], [-4.324, 10.809, -0.764], [0.0, 2.162, -0.764], [0.0, 6.486, -0.764], [2.162, 6.486, 0.764], [-2.162, 6.486, 0.764], [-2.162, 10.809, 0.764], [2.162, 2.162, 0.764], [-2.162, 4.324, 2.293], [-2.162, 8.647, 2.293], [-6.486, 8.647, 2.293], [2.162, 4.324, 2.293], [4.324, 4.324, 3.822], [0.0, 4.324, 3.822], [0.0, 8.647, 3.822], [-4.324, 8.647, 3.822], [0.0, 2.162, 5.35], [0.0, 6.486, 5.35], [-4.324, 6.486, 5.35], [-4.324, 10.809, 5.35], [-2.161, 10.766, 6.884], [2.162, 2.161, 6.868], [2.161, 6.527, 6.884], [-2.162, 6.485, 6.904], [-6.458, 8.626, 8.367], [2.132, 4.344, 8.368], [-2.171, 4.34, 8.476], [-2.152, 8.63, 8.475], [4.323, 4.321, 9.817], [-4.329, 8.574, 9.986], [0.004, 4.394, 9.988], [-0.0, 8.647, 10.058], [0.144, 2.113, 11.366], [-4.465, 10.852, 11.368], [0.376, 6.452, 11.58], [-4.696, 6.518, 11.58], [-6.484, 10.8, 13.311], [-1.174, 7.566, 13.797], [-3.142, 5.392, 13.81], [-3.64, 7.864, 13.901], [-0.676, 5.09, 13.902], [-6.106, 8.361, 13.818], [1.789, 4.589, 13.821], [-3.966, 10.338, 13.892], [-0.354, 2.614, 13.892], [-7.518, 9.804, 15.646], [-5.448, 11.793, 15.649], [-4.322, 4.312, 15.691], [-2.899, 11.575, 15.764], [-1.419, 1.375, 15.764], [-1.778, 3.963, 15.89], [-2.542, 8.984, 15.892], [-4.703, 6.816, 15.949], [0.383, 6.133, 15.952], [-6.122, 8.259, 17.854], [-0.367, 2.52, 17.846], [-3.287, 5.337, 17.85], [-6.484, 10.795, 17.74], [-0.743, 5.063, 17.974], [-3.576, 7.878, 17.975], [-1.032, 7.604, 17.848], [-3.953, 10.421, 17.843], [1.805, 4.686, 17.852], [-5.514, 11.761, 19.929], [0.473, 6.146, 19.932], [-2.48, 9.099, 19.933], [3.004, 5.63, 19.933], [0.003, 8.629, 19.933], [-2.997, 11.63, 19.931], [-4.79, 6.789, 19.931], [-7.451, 9.823, 19.928], [-1.837, 3.837, 19.932], [-0.372, 2.504, 22.011], [-3.292, 5.338, 22.018], [-6.108, 8.261, 22.015], [-0.751, 5.051, 21.891], [-3.565, 7.88, 21.891], [-6.482, 10.79, 22.119], [-3.946, 10.427, 22.006], [1.792, 4.675, 22.018], [-1.023, 7.595, 22.017]]}}], "notes_on_the_results": {"notes": ["in cells 1 and 2 the two interfaces together are rich in the semiconductor's anions, as the search could choose among a face's endings and add atoms; a real contact with fewer to draw on could have another barrier", "the search could add or remove atoms at the chemical potentials given, as if from a reservoir, and the interface energy includes what that gained; had the two crystals been their only source, with pure elements left over, the same cells would give 1.20 J/m², or less if those elements reacted in turn", "the calculated gap is 0.2 to 0.4 eV narrower than the measured one"]}, "run_times": ["structure search with the learned potential PET-MAD, 3 runs (56 to 137 atoms): 547 to 1,013 s each on 16 vCPUs (AMD EPYC).", "r²SCAN relaxation in our DFT code, 2 runs (56 to 123 atoms): 75 to 264 s each on 16 vCPUs (Intel Xeon).", "r²SCAN single point in our DFT code (56 atoms): 249 s on 16 vCPUs (Intel Xeon).", "r²SCAN single point in our DFT code (123 atoms): 170 s on 16 vCPUs (AMD EPYC)."]}